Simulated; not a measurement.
{"formula": "SbSeI", "space_group": "Pnma", "property": "the optical frequencies, with the atoms that move in each", "method": {"name": "lattice dynamics at Γ, starting from the crystal as relaxed in revPBE", "program": "our DFT code", "run_in": "revPBE", "as_run": ["Our DFT code calculated the vibrations at Γ by perturbation theory in revPBE, for the relaxed crystal."], "in_general": "The harmonic frequencies at the zone centre of the primitive cell are calculated in the ground state's own method and magnetic order, for a metal or an insulator. They leave out the longitudinal shift, anharmonicity and the rest of the zone, so they can't show that a crystal is stable. Against 15 or more crystals' measurements, r²SCAN's and HSE06's highest frequency was typically 2 or 3% off, more if soft. Our DFT code gives the force constants, or VASP the forces on displaced atoms, from which our own scripts take them. The scripts impose the crystal's symmetry and the acoustic sum rule, and find the modes."}, "notes": ["Our DFT code calculated the vibrations at Γ by perturbation theory in revPBE, for the relaxed crystal."], "caution": "Some of these results are doubtful; see the notes after them.", "values": {"lowest_optical_vibration_at_Γ_in_cm⁻¹": -3, "highest_vibration_at_Γ_without_the_longitudinal_shift_in_cm⁻¹": 228}, "structure": {"cell": {"a": 11.927, "b": 4.284, "c": 12.954}, "sites": [["Sb", "4c", 0.0531, 0.25, 0.1184], ["Se", "4c", 0.366, 0.25, 0.4859], ["I", "4c", 0.0464, 0.25, 0.7313]], "relaxed_in": "revPBE", "starting_structure": "a measured one from the Crystallography Open Database"}, "notes_on_the_results": {"notes": ["Optical vibrations at Γ in cm⁻¹, each with the element that has the largest share of its kinetic energy: 3i (38% I), 4 (40% I), 6 (75% I), 7 (40% Sb), 10 (74% I), 24 (59% Sb), 26 (59% Sb), 37 (96% Sb), 37 (97% Sb), 40 (66% I), 40 (61% I), 49 (60% I), 49 (61% I), 56 (87% I), 56 (87% I), 79 (48% Sb), 80 (48% Sb), 103 (73% Se), 103 (73% Se), 107 (57% I), 108 (56% I), 112 (89% Se), 112 (89% Se), 117 (56% Se), 118 (61% Se), 154 (61% Sb), 159 (64% Sb), 164 (52% Sb), 166 (54% Sb), 210 (65% Se), 210 (65% Se), 227 (58% Se), 228 (58% Se). In a polar crystal these are the transverse frequencies.", "The lowest frequency is too near zero to tell whether the crystal would distort, since for such a vibration a real one under 20 cm⁻¹ can't be told from an imaginary one.", "With an imaginary vibration, no element's frequency in step with its copies is given, nor the root mean square of all."], "on_the_method": {"caveats": ["The lowest frequency is too near zero to tell whether the crystal would distort, since for such a vibration a real one under 20 cm⁻¹ can't be told from an imaginary one.", "Its layers, chains or molecules are all but unbound in this functional, so its volume probably depends on where the relaxation stopped."]}}, "run_times": {"this_calculation": ["Our DFT code, revPBE DFPT Γ-point phonons with their ground state (12 atoms, 32 k-points): 4.0 min on 16 vCPUs (AMD EPYC)."]}}